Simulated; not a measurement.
{"formula": "Cu2CdSiSe2S2", "space_group": "C2", "property": "Raman spectrum", "method": {"name": "harmonic modes at Γ, from force constants, Born charges and Raman tensors by perturbation theory in r²SCAN, with Placzek's formula for a powder's areas at 532 nm and 300 K, off resonance", "program": "The DFT code, with our own scripts for the modes, their symmetries and their areas", "known_error": "In our tests on 40 insulators, half of 110 measured Raman lines were met within 1.4%, and nine in ten within 7%; the line of largest area was the one that is measured strongest in 8 of 10 crystals (whose spectra we took from memory), and no efficiency was set against a measured one."}, "notes": ["Strongest means of largest area. Widths aren't calculated, and a narrow line may stand taller.", "Only a few kinds of bond are examined in naming a mode's motion, so it may also stretch others.", "The remaining notes are on the crystal's structure and ground state.", "r²SCAN puts Cu's and Ag's filled d levels too high, so such a compound's gap is typically 0.6 to 1.1 eV too narrow, and can close."], "caution": "Some of these results are doubtful; see the notes after them.", "structure": {"cell": {"a": 11.878, "b": 5.59, "c": 5.598, "beta": 117.18}, "sites": [["Cu", "4c", 0.2504, 0, 0.2791], ["Cd", "2a", 0, 0.4972, 0], ["Si", "2b", 0, 0.018, 0.5], ["Se", "4c", 0.1342, 0.7866, 0.8546], ["S", "4c", 0.1269, 0.2277, 0.4059]], "relaxed_in": "r²SCAN", "starting_structure": "a calculated one from the Open Quantum Materials Database"}, "values": {"lines_allowed_by_symmetry": 21, "strongest_line_cm-1": 302, "strongest_line_percent_of_area": 31, "strongest_line_efficiency_1e-9_per_cm_per_sr": 3000, "total_efficiency_1e-9_per_cm_per_sr": 9600, "lines": [{"frequency_cm-1": 54, "symmetry": "B", "area_percent_of_strongest": "<1", "kinetic_energy_and_motion": "Cd 41%, Cu 32%, Se 19%"}, {"frequency_cm-1": 54, "symmetry": "A", "area_percent_of_strongest": "<1", "kinetic_energy_and_motion": "Cd 40%, Cu 32%, Se 21%"}, {"frequency_cm-1": 74, "symmetry": "A", "area_percent_of_strongest": 4, "kinetic_energy_and_motion": "Cu 86%"}, {"frequency_cm-1": 80, "symmetry": "B", "area_percent_of_strongest": 4, "kinetic_energy_and_motion": "Cd 65%"}, {"frequency_cm-1": 107, "symmetry": "A", "area_percent_of_strongest": "<1", "kinetic_energy_and_motion": "Cu 77%"}, {"frequency_cm-1": 108, "symmetry": "B", "area_percent_of_strongest": "<1", "kinetic_energy_and_motion": "Cu 78%"}, {"frequency_cm-1": 136, "symmetry": "B", "area_percent_of_strongest": 3, "kinetic_energy_and_motion": "Cu 60%, Se 34%"}, {"frequency_cm-1": 158, "symmetry": "A", "area_percent_of_strongest": 4, "kinetic_energy_and_motion": "Se 36%, Cu 35%, Cd 20%"}, {"frequency_cm-1": 164, "symmetry": "B", "area_percent_of_strongest": 5, "kinetic_energy_and_motion": "Se 36%, Cu 32%, Cd 21%"}, {"frequency_cm-1": 183, "symmetry": "A", "area_percent_of_strongest": 30, "kinetic_energy_and_motion": "Se 81%"}, {"frequency_cm-1": 184, "symmetry": "B", "area_percent_of_strongest": 22, "kinetic_energy_and_motion": "Se 74%"}, {"frequency_cm-1": 191, "symmetry": "A", "area_percent_of_strongest": 40, "kinetic_energy_and_motion": "Se 75%, Cu 18%"}, {"frequency_cm-1": 218, "symmetry": "B", "area_percent_of_strongest": 4, "kinetic_energy_and_motion": "S 35%, Se 30%, Si 16%"}, {"frequency_cm-1": 269, "symmetry": "B", "area_percent_of_strongest": 27, "kinetic_energy_and_motion": "S 84%; stretches Cu–S"}, {"frequency_cm-1": 273, "symmetry": "A", "area_percent_of_strongest": 8, "kinetic_energy_and_motion": "S 79%"}, {"frequency_cm-1": 280, "symmetry": "B", "area_percent_of_strongest": 5, "kinetic_energy_and_motion": "S 82%"}, {"frequency_cm-1": 283, "symmetry": "A", "area_percent_of_strongest": 57, "kinetic_energy_and_motion": "S 76%; stretches Cu–S"}, {"frequency_cm-1": 302, "symmetry": "A", "area_percent_of_strongest": 100, "kinetic_energy_and_motion": "S 68%, Si 17%; stretches Cu–S"}, {"frequency_cm-1": 401, "symmetry": "B", "area_percent_of_strongest": "<1", "kinetic_energy_and_motion": "Si 83%"}, {"frequency_cm-1": 441, "symmetry": "A", "area_percent_of_strongest": 5, "kinetic_energy_and_motion": "Si 57%, S 41%; stretches Si–S"}, {"frequency_cm-1": 484, "symmetry": "B", "area_percent_of_strongest": "<1", "kinetic_energy_and_motion": "Si 62%, S 37%; stretches Si–S"}], "optical_modes_by_where_symmetry_allows_them": {"Raman and infrared": "10A + 11B"}, "mean_electronic_permittivity": 7.55}, "ground_state": {"method": "r²SCAN", "program": "dft", "energy_above_hull_meV_per_atom": 12, "magnetic_order": "none"}, "notes_on_the_results": {"notes": ["In the vibration at 302 cm⁻¹, with the largest move of an atom taken as 0.1 Å, the first-order changes of length include +0.03 Å for Si–S (2.16 Å long), −0.11 to +0.02 Å for Cu–S (2.28 to 2.29 Å long) and +0.07 Å for Si–Se (2.29 Å long).", "With a least direct gap of only 1.07 eV in r²SCAN, the Raman strengths are rough, and in our test a gap of 1.2 eV gave ZnO the wrong strongest line. They grow fast as a gap narrows, so any error in the gap shows in them, and a laser of 2.33 eV that is near the real gap, or above it, gives other strengths, by resonance.", "Polar modes are given at their transverse frequencies, with only the Raman area that is scattered within about 15 cm⁻¹ of those. Their longitudinal and oblique waves scatter at other frequencies, up to 507 cm⁻¹, and are left out of the lines, the total and the shares.", "A separate calculation of its harmonic spectrum, by frozen waves, found no imaginary mode at its own wavevectors."]}, "run_times": {"this_property": ["r²SCAN DFPT Γ-point phonons, permittivity and Born charges with their ground state (8 atoms, 128 k-points, 363-point k-mesh for the density and further k-points of its own for the field's response): 6.0 min on 4 vCPUs (Intel Xeon 6975P-C).", "r²SCAN DFPT Raman tensors and χ⁽²⁾ with their ground state (8 atoms, 4×4×4 k-mesh, 9×9×9 k-mesh for the density and further k-points of its own for the field's response): 14 min on 16 vCPUs (AMD EPYC).", "Together these used 4.0 vCPU-hours."]}}